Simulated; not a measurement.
{"title": "H• breaking the last Si–Ge back bond of (*Ge)SiH₃, from the Si side, on Si₀.₅Ge₀.₅(100)-(2×1), with one H on each dimer atom (after 2 H₂), at site 4", "sort": "a radical's attack on the last back bond", "process": "chemical etching, by neutral molecules or atoms in a vacuum, with no ions, light or solvent", "equation": "(*Ge)SiH₃ + H(g) → *Ge• + SiH₄(g)", "notation": "A star marks an atom that is bound to the rest of the solid, a dot a dangling bond, and (g) one molecule or atom in the gas.", "surface": "Si₀.₅Ge₀.₅(100)-(2×1), with one H on each dimer atom. The surface had already been through (*Ge)₂(*GeH)SiH + H₂(g) → (*Ge)₂SiH₂ + *GeH₂. Then came (*Ge)₂SiH₂ + H₂(g) → (*Ge)SiH₃ + *GeH. Each earlier step gave the lowest such product that a search found, whatever its barrier.", "molecules": ["H, hydrogen atom"], "series": [{"series": "A radical breaks one of a surface atom's bonds (the etchant: H; the atom's end groups: H₃; the atom's bonds to the solid: 1; the atom that the radical attacks: the reacting one; the earlier steps: 2 × H₂; the kind of bond: one to the solid)", "what_changes": "the surface and its site", "here": "Si₀.₅Ge₀.₅(100)-(2×1), with one H on each dimer atom; site 4; (*Ge)SiH₃; bond to *Ge (a back bond)"}, {"series": "A radical breaks one of a surface atom's bonds (the etchant: H; the surface: Si₀.₅Ge₀.₅(100)-(2×1), with one H on each dimer atom; the site: 4; the atom's end groups at first: H; the atom that the radical attacks: the reacting one; the kind of bond: one to the solid; the earlier steps' gas: H₂)", "what_changes": "the number of earlier steps on that atom, and where an atom has unlike bonds the one that breaks", "here": "2, (*Ge)SiH₃, bond to *Ge (a back bond)"}], "method": {"slab": "The slab was cut from the bulk crystal, with 7 atomic layers and an H-capped back. The lowest 2 layers and their H are held. For this record DFT relaxed all but the 32 held atoms of the slab's 84 (Ge₂₈Si₂₈H₂₈), in a periodic cell of 11.07 by 11.07 Å at 90° (1.22 nm²) that is 25 Å high.", "dft": "Plane-wave PAW DFT, with a cutoff of 510 eV (around which the plane waves fade out), a 2×2 mesh of k-points shifted from Γ by 0.5 and 0.5 of a step, Gaussian smearing of 0.01 eV and a dipole correction. Each gas is one molecule in a box, at the same cutoff. Structures were converged on r²SCAN+rVV10's own forces, to 0.03 eV/Å unless a doubt says otherwise, by our optimiser, in which a learned potential only chooses the next point. Each energy is then a single point with a search for lower electronic states, magnetic ones included. The values in HSE06-D3(BJ), rev-vdW-DF2 and RPBE are such single points on r²SCAN+rVV10's structures, and not those methods' own minima or saddles. RPBE has no dispersion term, so can put a state that dispersion binds, as it does a large adsorbed molecule, far too high.", "search": "Paths were searched with the potential PET-MAD (PET-MAD-S 1.6, learned from r²SCAN without spin), with D3(BJ) added. From 1 choice of reacting atoms it relaxed 80 poses with the bonds half made, tried to climb from 3 of them to saddles, and drove the bonds from 10 other starts, and found 10 paths, repeats included. One of the lowest paths was then tried in DFT. A lower path, or another reaction altogether, may exist. Any barrier between the gas and the path's start wasn't searched for in DFT. Beside those counts, a second search from 21 new starts, with another learned potential, offered DFT one further path. Paths that begin after some other reaction were refused. The lowest product was also sought by a second search, from new starts.", "zero_point_terms": "They are harmonic, from the vibrations of 10 atoms at and around the reacting bonds, with all the others held.", "warnings": "The optimiser's points go through the program's interface for dynamics, which can warn of a trajectory's energy whenever the search jumps to an unrelated structure. A real change of electronic state at a given structure shows against its single point, and is then listed as a doubt."}, "known_errors": ["For five abstractions of H from silanes and germane by H or Br atoms in the gas, whose measured activation energies are 0.03 to 0.22 eV, r²SCAN+rVV10 and HSE06-D3(BJ) gave no barrier, and CCSD(T) on r²SCAN+rVV10's paths was 67% too low, so all missed our mark. The highest step of one atom's removal didn't predict the measured activation energies of eight whole etches of Si and SiO₂, and missed our mark. Three of those, all by halogens or their atoms, had a stage for which no path to a stable product was found, and the other five were off by 0.8 eV on average (about 80%).", "In a random 44 steps with a whole barrier, a harder search from another seed moved that by a mean 0.04 eV (3%), and lowered no highest saddle by over 0.05 eV, but in two it found only a barrier 0.3 or 0.5 eV (5 or 48%) higher. Of eight with a partial or stray path, it lowered one by 1.05 eV (75% of those barriers' mean). Of 11 with no barrier, it gave a saddle in one. ", "Energies are electronic ones, extrapolated to no smearing, with no zero-point, thermal or entropy terms and no spin–orbit coupling. They hold for this slab and coverage, and the slab's size wasn't varied for this case.", "A surface that earlier steps prepared may not be in its lowest form. ", "The earlier steps leave the group in a pit, where its neighbours' new atoms can press on it, and its leaving relieves that strain. "], "doubts": ["Semilocal DFT spreads an unpaired electron too widely, which usually lowers a radical's barriers, and can remove them.", "The alloy is one random arrangement, with each layer half Ge and every dimer Si–Ge, whereas Ge gathers at a real face.", "Some of these results are doubtful; see the notes after them."], "reacting_bonds": {"mechanism_searched": "The radical binds to the reacting Si atom, and the bond parts. An attack on the bond's other atom is another step.", "site_and_mechanism": "directly", "bonds_to_form": ["Si53–H85"], "bonds_to_break": ["Si53–Ge46"]}, "outcome": "No barrier was found along this path. DFT followed it downhill to the reacted state. It starts 0.04 eV below the reactants apart, with the gas's nearest atom 2.7 Å from one of the surface's. The step's largest rise is from the path's end to the products apart.", "values": [{"quantity": "barrier from the path's start to its end", "definition": "No saddle was found, in r²SCAN+rVV10. The other methods didn't test that.", "eV": {"r²SCAN+rVV10": 0.0}}, {"quantity": "largest rise", "definition": "Each method's own largest rise from one state to a later one, between the reactants and the products, among the states that it calculated. In r²SCAN+rVV10 it's from the path's end to the products apart.", "eV": {"r²SCAN+rVV10": 0.24, "HSE06-D3(BJ)": 0.36, "RPBE": 0.0}, "zero_point_term_to_add_eV": {"r²SCAN+rVV10": -0.03}}, {"quantity": "reaction energy", "definition": "The energy of the products apart less that of the reactants apart. It's negative where the step releases energy. The surface after was relaxed from this path's end, and may not be in its lowest form.", "eV": {"r²SCAN+rVV10": -1.55, "HSE06-D3(BJ)": -1.31, "RPBE": -2.14}, "zero_point_term_to_add_eV": {"r²SCAN+rVV10": 0.15}}, {"quantity": "reaction energy before anything leaves", "definition": "The energy of the path's end less that of the reactants apart.", "eV": {"r²SCAN+rVV10": -1.8, "HSE06-D3(BJ)": -1.67, "RPBE": -1.96}, "zero_point_term_to_add_eV": {"r²SCAN+rVV10": 0.18}}, {"quantity": "desorption energy of what leaves", "definition": "The energy of the products apart less that of the path's end. It includes the surface's relaxation afterwards, and no barrier to it was searched for.", "eV": {"r²SCAN+rVV10": 0.24, "HSE06-D3(BJ)": 0.36, "RPBE": -0.18}, "zero_point_term_to_add_eV": {"r²SCAN+rVV10": -0.03}}], "notes": ["A separate search over sites and conformers found no product of this equation alone that lies more than 0.05 eV below this path's.", "RPBE's values are less sure, since the program warned of the path's end and the surface after the step (changed spin)."], "states": {"about": "All of these are r²SCAN+rVV10's, unless a key names another method. An atom's number is its place in the cell, and a bonded neighbour is any atom within about 1.3 times the sum of the covalent radii, which at a saddle can be a mere contact. Energies count from the surface before the step, with any arriving gas far away. Stiff vibrations are the harmonic ones above 1300 cm⁻¹, of the atoms around the reacting bonds alone. Bader's charges are left out where their basins were doubtful, and on a slab with covalent bonds between like atoms, where their signs can mislead. Löwdin's are on another scale, and are too positive by the electrons that their orbitals miss, as their mean shows. Atoms' moments are Hirshfeld's. A slab's gap and edges are those of the whole thin slab at its k-points, surface states and underside included, so they aren't the material's own. Those points omit Γ, so they can overstate even the slab's gap, and serve only to compare states. Where a molecule has no bound empty level, its LUMO is a state of its box. The dipole is the whole cell's, and is positive where its positive end is on top.", "in_order": [{"state": "the surface before the step", "is": "a minimum", "lengths_Å": {"Si53–Ge46": 2.39}, "stiff_vibrations_per_cm": [2057, 2169, 2202, 2217], "bonded_neighbours_Å": {"Ge46": "Si53 2.39, Ge54 2.44, Ge33 2.45, Ge38 2.46", "Si53": "H83 1.48, H77 1.48, H81 1.49, Ge46 2.39"}, "loewdin_charges_e": {"Ge46": -0.03, "Si53": 0.43, "mean of all atoms": 0.03}, "gap_eV": {"r²SCAN+rVV10": 1.77, "HSE06-D3(BJ)": 2.17}, "band_edges_from_the_vacuum_eV": {"r²SCAN+rVV10": {"highest_filled": -5.1, "lowest_empty": -3.33}, "HSE06-D3(BJ)": {"highest_filled": -5.31, "lowest_empty": -3.14}}, "dipole_e_Å": -0.01}, {"state": "the arriving gas", "is": "an atom of H", "bonded_neighbours_Å": {"H85": "none"}, "loewdin_charges_e": {"H85": 0.0, "mean of all atoms": 0.0}, "moments_muB": {"molecule": 1.0, "H85": 1.0}}, {"state": "the path's start", "is": "no minimum, but the point from which DFT's free relaxation began, as the potential's search placed it", "energy_eV": -0.04, "lengths_Å": {"Si53–H85": 3.14, "Si53–Ge46": 2.4}}, {"state": "the path's end", "is": "a minimum", "energy_eV": -1.8, "lengths_Å": {"Si53–H85": 1.48, "Si53–Ge46": 3.94}, "stiff_vibrations_per_cm": [2054, 2218, 2224, 2227, 2229], "bonded_neighbours_Å": {"Ge46": "Ge38 2.43, Ge54 2.45, Ge33 2.45", "Si53": "H83 1.48, H85 1.48, H77 1.48, H81 1.48", "H85": "Si53 1.48"}, "loewdin_charges_e": {"Ge46": 0.01, "Si53": 0.53, "H85": -0.07, "mean of all atoms": 0.03}, "moments_muB": {"cell": 1.0, "Ge46": 0.45}, "gap_eV": {"r²SCAN+rVV10": 0.54, "HSE06-D3(BJ)": 0.87}, "dipole_e_Å": 0.0}, {"state": "the surface after the step", "is": "a minimum", "stiff_vibrations_per_cm": [2061], "bonded_neighbours_Å": {"Ge46": "Ge38 2.43, Ge54 2.45, Ge33 2.45"}, "loewdin_charges_e": {"Ge46": 0.01, "mean of all atoms": 0.03}, "moments_muB": {"cell": 1.0, "Ge46": 0.47}, "gap_eV": {"r²SCAN+rVV10": 0.56, "HSE06-D3(BJ)": 0.89}, "band_edges_from_the_vacuum_eV": {"r²SCAN+rVV10": {"highest_filled": -4.66, "lowest_empty": -4.1}, "HSE06-D3(BJ)": {"highest_filled": -4.82, "lowest_empty": -3.93}}, "dipole_e_Å": 0.0}, {"state": "the leaving gas", "is": "a molecule of SiH₄", "lengths_Å": {"Si53–H85": 1.48}, "stiff_vibrations_per_cm": [2237, 2242, 2242, 2242], "bonded_neighbours_Å": {"Si53": "H77 1.48, H85 1.48, H81 1.48, H83 1.48", "H85": "Si53 1.48"}, "loewdin_charges_e": {"Si53": 0.56, "H85": -0.08, "mean of all atoms": 0.05}, "homo_lumo_gap_eV": {"r²SCAN+rVV10": 8.8, "HSE06-D3(BJ)": 8.98}}]}, "structures": {"about": "Positions in Å of the reacting groups and the atoms that hold them, with the vacuum along +z. The minima and saddles are r²SCAN+rVV10's. The slab is periodic in its plane, so two bonded atoms may be printed a cell apart.", "the path's start": "Ge33 2.78 5.52 12.59; Ge38 -0.07 8.23 12.50; Ge46 1.41 6.97 14.02; Si53 1.08 5.65 16.00; Ge54 2.33 8.95 15.10; H77 1.00 4.19 15.74; H81 2.34 5.91 16.74; H83 -0.07 6.09 16.83; H85 1.17 5.49 19.13", "the path's end": "Ge33 2.73 5.49 12.61; Ge38 -0.05 8.28 12.42; Ge46 1.30 6.96 13.95; Si53 1.23 4.87 17.29; Ge54 2.26 8.88 15.14; H77 0.42 3.76 16.74; H81 2.30 5.23 16.33; H83 0.36 6.05 17.53; H85 1.85 4.44 18.57"}, "notes_on_the_results": {"doubts": ["The program warned of the electronic state or energy of the path's end (changed spin)."]}, "run_times": ["search for the lowest product with the learned potential PET-MAD and D3(BJ), 3 runs (82 to 85 atoms): 73 to 195 s each on 16 vCPUs (AMD EPYC, Intel Xeon).", "r²SCAN+rVV10 relaxation, with the learned potential PET-MAD choosing the steps, 10 runs (80 to 85 atoms): 28 to 824 s each on 16 vCPUs (AMD EPYC, Intel Xeon).", "r²SCAN+rVV10 single point, with a search for lower electronic states, 12 runs (80 to 85 atoms): 54 to 351 s each on 16 vCPUs (AMD EPYC, Intel Xeon).", "r²SCAN+rVV10 relaxation of a molecule in the DFT code, with the learned potential PET-MAD choosing the steps, 4 runs (1 to 5 atoms): 10 to 36 s each on 8 vCPUs (AMD EPYC).", "r²SCAN+rVV10 single point of a molecule in the DFT code, with a search for lower electronic states, 4 runs (1 to 5 atoms): 16 to 39 s each on 8 vCPUs (AMD EPYC).", "relaxations with the learned potential PET-MAD and D3(BJ) (84 atoms): 114 s on 8 vCPUs (Intel Xeon).", "search for the step's paths with the learned potential PET-MAD and D3(BJ) (85 atoms): 264 s on 16 vCPUs (AMD EPYC).", "starts for a second search with the learned potential PET-MAD and D3(BJ) (85 atoms): 101 s on 8 vCPUs (AMD EPYC).", "searches for saddles and their ends with a learned potential, and not DFT (85 atoms): 14 s on one shared H100.", "single points on a second search's paths with the learned potential PET-MAD and D3(BJ) (85 atoms): 47 s on 4 vCPUs (Intel Xeon).", "r²SCAN+rVV10 search for saddles and their ends in the DFT code, with the learned potential PET-MAD choosing the steps (85 atoms): 578 s on 16 vCPUs (AMD EPYC).", "first guesses at the step's saddles with the learned potential PET-MAD and D3(BJ) (85 atoms): 110 s on 16 vCPUs (Intel Xeon).", "relaxations with a learned potential, and not DFT (80 atoms): 6 s on one shared H100.", "checks of the proposed structures with the learned potential PET-MAD and D3(BJ) (85 atoms): 32 s on 8 vCPUs (AMD EPYC).", "rev-vdW-DF2 single point of a molecule in the DFT code, with a search for lower electronic states, 2 runs (1 to 5 atoms): 11 to 13 s each on 8 vCPUs (AMD EPYC).", "RPBE single point of a molecule in the DFT code, with a search for lower electronic states, 2 runs (1 to 5 atoms): 8 s each on 8 vCPUs (AMD EPYC).", "HSE06-D3(BJ) single point of a molecule in the DFT code, with a search for lower electronic states, 2 runs (1 to 5 atoms): 8 to 15 s each on 8 vCPUs (AMD EPYC).", "rev-vdW-DF2 single point, with a search for lower electronic states (84 atoms): 57 s on 16 vCPUs (AMD EPYC).", "RPBE single point, with a search for lower electronic states (84 atoms): 143 s on 16 vCPUs (Intel Xeon).", "HSE06-D3(BJ) single point, with a search for lower electronic states (84 atoms): 421 s on 16 vCPUs (AMD EPYC).", "rev-vdW-DF2 single points on 2 structures in the DFT code, with a search for lower electronic states (85 atoms): 1,089 s on 16 vCPUs (Intel Xeon).", "RPBE single points on 2 structures in the DFT code, with a search for lower electronic states (85 atoms): 163 s on 16 vCPUs (AMD EPYC).", "HSE06-D3(BJ) single points on 2 structures in the DFT code, with a search for lower electronic states (85 atoms): 3,264 s on 16 vCPUs (Intel Xeon).", "r²SCAN+rVV10 force constants by finite differences in the DFT code, 3 runs (80 to 85 atoms): 444 to 1,406 s each on 16 vCPUs (AMD EPYC, Intel Xeon).", "r²SCAN+rVV10 force constants by finite differences in the DFT code, 2 runs (1 to 5 atoms): 29 to 60 s each on 8 vCPUs (AMD EPYC)."]}